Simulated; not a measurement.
{"formula": "RbCaCdBr5", "space_group": "C2/c", "property": "electric field gradients and quadrupole couplings", "method": {"name": "r²SCAN+rVV10", "program": "dft", "known_error": "In our tests on 74 crystals, 83 quadrupole couplings of various elements lay typically 10% from the measured ones, and within 25% four times in five, though small ones can be far off."}, "notes": ["The gradients are for atoms at rest. Vzz is the tensor's principal value of largest size. A coupling is the size of eQVzz/h, for the isotope's tabulated quadrupole moment Q (Stone, IAEA, INDC(NDS)-0833, 2021). A site's number counts its element's sites in the structure's order.", "The remaining notes are on the crystal's structure and ground state.", "The gap of a halide in r²SCAN+rVV10 is typically 25 to 35% too narrow, by our tests."], "values": {"sites": {"Rb": {"Vzz_1e21_V_per_m2": 3.75, "asymmetry": 0.18, "isotope": "87Rb", "quadrupole_coupling_size_MHz": 12.1, "highest_NQR_line_MHz": 6.08}, "Ca": {"Vzz_1e21_V_per_m2": -2.34, "asymmetry": 0.17, "isotope": "43Ca", "quadrupole_coupling_size_MHz": 2.31, "highest_NQR_line_MHz": 0.493}, "Cd": {"Vzz_1e21_V_per_m2": -4.04, "asymmetry": 0.54}, "Br1": {"Vzz_1e21_V_per_m2": 6.9, "asymmetry": 0.69, "Vzz_axis": "at 23° to its shortest bond (to Ca)", "isotope": "79Br", "quadrupole_coupling_size_MHz": 51.5, "highest_NQR_line_MHz": 27.7}, "Br2": {"Vzz_1e21_V_per_m2": 20.6, "asymmetry": 0.26, "Vzz_axis": "towards a neighbouring Cd", "isotope": "79Br", "quadrupole_coupling_size_MHz": 154, "highest_NQR_line_MHz": 77.8}, "Br3": {"Vzz_1e21_V_per_m2": 20.5, "asymmetry": 0.2, "Vzz_axis": "towards a neighbouring Cd", "isotope": "79Br", "quadrupole_coupling_size_MHz": 153, "highest_NQR_line_MHz": 76.9}}}, "structure": {"cell": {"a": 9.415, "b": 12.684, "c": 10.274, "beta": 111.97}, "sites": [["Rb", "4e", 0, 0.3491, 0.25], ["Ca", "4a", 0, 0, 0], ["Cd", "4e", 0, 0.6833, 0.25], ["Br", "4e", 0, 0.0842, 0.25], ["Br", "8f", 0.1235, 0.2074, 0.6066], ["Br", "8f", 0.1846, 0.4342, 0.9539]], "relaxed_in": "r²SCAN+rVV10", "starting_structure": "a calculated one from the Alexandria database"}, "ground_state": {"method": "r²SCAN+rVV10", "program": "dft", "energy_above_hull_meV_per_atom": 54, "magnetic_order": "none"}, "notes_on_the_results": {"notes": ["By Löwdin's projections, Br1's p orbital along the axis of Vzz holds 1.80 electrons, and the two across it 1.89 each on average; Br2's p orbital along the axis of Vzz holds 1.78 electrons, and the two across it 1.92 each on average; Br3's p orbital along the axis of Vzz holds 1.78 electrons, and the two across it 1.92 each on average. These counts move charge from anions to cations, so they compare only between sites with like neighbours, and to about 0.03 electron. In our tests an imbalance of under 0.2 electron followed the gradient poorly."]}, "run_times": {"this_property": ["r²SCAN+rVV10 single point with electric field gradients (16 atoms, 84 k-points): 29 s on 16 vCPUs (Intel Xeon).", "r²SCAN+rVV10 single point (16 atoms, 84 k-points): 27 s on 16 vCPUs (Intel Xeon).", "Together these used 15 vCPU-minutes."]}}